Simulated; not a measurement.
{"formula": "AlPS4", "space_group": "P-42c", "property": "self-trapping of a carrier as a small polaron", "of": {"carrier": "hole"}, "method": {"name": "r²SCAN+rVV10 supercell at one k-point, searched from several distortions in PBEsol, with the carrier's self-interaction avoided by taking its energy from an orbital of the distorted, neutral cell and its forces from a run with a twentieth of it, and corrected for the cell's size", "program": "VASP 6.6.1, with our DFT code for the permittivities, and pydefect 0.10.1 for the correction", "known_error": "In 34 cases in oxides and halides, of which only three were free holes, it agreed with measurement on whether a carrier traps itself."}, "notes": ["A starting distortion around a single atom was calculated for S, and for no other element.", "The remaining notes are on the crystal's structure and ground state.", "The gap in r²SCAN+rVV10 is typically 20 to 30% too narrow, by our tests."], "caution": "Some of these results are doubtful; see the notes after them.", "structure": {"cell": {"a": 5.678, "c": 8.967}, "sites": [["Al", "2a", 0, 0, 0.25], ["P", "2b", 0.5, 0, 0.25], ["S", "8n", 0.2042, 0.2764, 0.6235]], "relaxed_in": "r²SCAN+rVV10", "starting_structure": "a calculated one from the Materials Project"}, "values": {"trapping_energy_eV": 0.0}, "ground_state": {"method": "r²SCAN+rVV10", "program": "our DFT code", "energy_above_hull_meV_per_atom": 0, "magnetic_order": "none"}, "notes_on_the_results": {"notes": ["The supercell has 48 atoms, and its images lie 11.4 Å apart. In that cell, at one mean-value k-point, away from Γ, VASP relaxed three starting distortions with PBEsol, and then with r²SCAN+rVV10 the two lowest that stayed localised. In r²SCAN+rVV10, at that k-point, the undistorted cell's highest filled orbital is 100% on S, counting only what lies within spheres about the atoms.", "No self-trapped hole was found. Held on a pair of S that were 3.39 Å apart, it costs 0.05 eV more than a free hole at the valence-band top, and is on the verge of spreading out. So the trapping energy is given as 0, though that cost is within this method's error. A large polaron, wider than the cell, isn't ruled out."]}, "run_times": {"this_property": ["Our DFT code, r²SCAN single point, 2 runs (12 atoms): 7 s (36 k-points) and 13 s (150 k-points) on 4 vCPUs (AMD EPYC).", "Our DFT code, r²SCAN single point with band energies, 3 runs (12 atoms, 36 k-points): from 9 s (bands at 7 k-points) to 15 s (bands at 44 k-points) on 4 vCPUs (AMD EPYC), summing to 35 s.", "Our DFT code, r²SCAN DFPT Γ-point phonons, permittivity and Born charges with their ground state (12 atoms, 36 k-points, further k-points of its own for the field's response): 16 s on 16 vCPUs (AMD EPYC).", "pydefect, finite-size charge corrections, 5 runs: 3 to 6 s each on 4 vCPUs, summing to 21 s."]}}